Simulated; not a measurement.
{"formula": "NaSr3CoO6", "space_group": "R-3c", "property": "electric field gradients and quadrupole couplings", "method": {"name": "r²SCAN+U (U = 2.3 eV on Co)", "program": "dft", "known_error": "In our tests on 74 crystals, none a known magnet or with a U, 83 quadrupole couplings lay typically 10% from the measured ones, but small ones can be far off, and in four salts with nearly degenerate d orbitals Fe's Mössbauer splittings were mostly 1.6 to 3 times too large."}, "notes": ["The gradients are for atoms at rest. Vzz is the tensor's principal value of largest size. A coupling is the size of eQVzz/h, for the isotope's tabulated quadrupole moment Q (Stone, IAEA, INDC(NDS)-0833, 2021).", "The gradients are those of the magnetic state, whose order, uneven filling of the orbitals or slight distortion can give a site a gradient or an asymmetry that the structure's symmetry forbids. Where it makes a site's atoms differ, the largest is given. An NQR line leaves out the hyperfine field of that order, which would split it.", "The remaining notes are on the crystal's structure and ground state.", "In our tests on oxides, the gap in r²SCAN with a U missed measured ones by 0.5 eV on average, and was about as often too wide as too narrow.", "r²SCAN+U can choose the wrong magnetic order, or give one to a crystal that really has none."], "caution": "The crystal's structure or ground state is in some doubt; see the notes after the results.", "values": {"sites": {"Na": {"Vzz_1e21_V_per_m2": -2.21, "asymmetry": 0.0, "Vzz_axis": "along c", "isotope": "23Na", "quadrupole_coupling_size_MHz": 5.55, "highest_NQR_line_MHz": 2.78}, "Sr": {"Vzz_1e21_V_per_m2": -9.03, "asymmetry": 0.24, "isotope": "87Sr", "quadrupole_coupling_size_MHz": 66.6, "highest_NQR_line_MHz": 11.0}, "Co": {"Vzz_1e21_V_per_m2": -17.2, "asymmetry": 0.0, "isotope": "59Co", "quadrupole_coupling_size_MHz": 174, "highest_NQR_line_MHz": 37.4}, "O": {"Vzz_1e21_V_per_m2": 12.3, "asymmetry": 0.22, "isotope": "17O", "quadrupole_coupling_size_MHz": 7.63, "highest_NQR_line_MHz": 2.27}}}, "structure": {"cell": {"a": 9.465, "c": 11.395}, "sites": [["Na", "6a", 0, 0, 0.25], ["Sr", "18e", 0.3608, 0, 0.25], ["Co", "6b", 0, 0, 0], ["O", "36f", 0.0207, 0.1727, 0.4037]], "relaxed_in": "r²SCAN+U (U = 2.3 eV on Co)", "starting_structure": "a guess, made by putting other elements into another crystal's structure, and relaxing or resizing it with learned potentials"}, "ground_state": {"method": "r²SCAN+U", "program": "dft", "energy_above_hull_meV_per_atom": 13, "magnetic_order": "antiferromagnetic"}, "notes_on_the_results": {"notes": ["The remaining notes are on the crystal's structure and ground state.", "The electrons with a U may settle in several states, and this is the lowest that a search found in this cell."]}, "run_times": {"this_property": ["r²SCAN+U single point with electric field gradients (22 atoms, 128 k-points, spin-polarised): 32 s on 16 vCPUs (Intel Xeon)."]}}